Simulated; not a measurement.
{"formula": "ThIrAl", "space_group": "P-62m", "property": "plasma frequency and Fermi velocity", "method": {"name": "r²SCAN", "program": "The DFT code and BoltzTraP2 26.3.1", "known_error": "In our tests on 28 metals, its plasma frequencies missed the measured ones by 13% in the median and were mostly too high, most of all in the magnets Fe and FeSn, at 1.7 and 2.6 times the measured."}, "notes": ["BoltzTraP2 interpolated the bands from 108 irreducible k-points. The sums over the Fermi surface are at 300 K, without spin–orbit coupling. The plasma frequency is Drude's, unscreened. All electrons are taken to have one mean free path λ, which isn't calculated. Correlations that make electrons heavier are left out."], "caution": "The crystal's structure or ground state is in some doubt; see the notes after the results.", "values": {"plasma_frequency_eV": 3.1, "rms_fermi_velocity_1e5_m_per_s": 3.88, "resistivity_times_mean_free_path_1e-16_ohm_m2": 20.7, "lowest_plasma_frequency_eV": 2.62, "highest_plasma_frequency_eV": 3.88, "resistivity_times_mean_free_path_along_best_axis_1e-16_ohm_m2": 13.3, "resistivity_times_mean_free_path_along_worst_axis_1e-16_ohm_m2": 28.8}, "structure": {"cell": {"a": 7.183, "c": 4.159}, "sites": [["Th", "3f", 0.4206, 0, 0], ["Ir", "1a", 0, 0, 0], ["Ir", "2d", "1/3", "2/3", 0.5], ["Al", "3g", 0.7734, 0, 0.5]], "relaxed_in": "r²SCAN", "starting_structure": "a calculated one from the Materials Project"}, "ground_state": {"method": "r²SCAN", "program": "dft", "energy_above_hull_meV_per_atom": 0, "magnetic_order": "none"}, "notes_on_the_results": {"notes": ["The plasma frequency is 2.62 eV in the ab plane and 3.88 along c, with a root mean square of 3.10. On their own k-mesh, these sums have 0.50 states per eV and atom at the Fermi level.", "The resistivity times λ is 28.8 × 10⁻¹⁶ Ω m² in the ab plane and 13.3 along c, with a harmonic mean of 20.7.", "The remaining notes are on the crystal's structure and ground state.", "Learned potentials relaxed some other structures of this formula and put them higher, and DFT didn't calculate them, so one may still be lower."]}, "run_times": {"this_property": ["r²SCAN single point with band energies (9 atoms, 360 k-points, bands at 48 k-points): 29 s on 4 vCPUs (AMD EPYC).", "r²SCAN single point with band energies, 2 runs (9 atoms, 360 k-points): 15 s (bands at 108 k-points) and 22 s (bands at 320 k-points) on 16 vCPUs (AMD EPYC).", "BoltzTraP2, band interpolation and Boltzmann transport, 2 runs (9 atoms, 6 bands): 3 s (48 irreducible k-points) and 4 s (108 irreducible k-points) on 4 vCPUs (AMD EPYC).", "Together these used 12 vCPU-minutes."]}}